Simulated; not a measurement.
{"formula": "Ba2Cu", "space_group": "I4/mmm", "property": "electric field gradients and quadrupole couplings", "method": {"name": "r²SCAN+rVV10", "program": "dft", "known_error": "In our tests on 74 crystals, 83 quadrupole couplings of various elements lay typically 10% from the measured ones, and within 25% four times in five, though small ones can be far off."}, "notes": ["The gradients are for atoms at rest. Vzz is the tensor's principal value of largest size. A coupling is the size of eQVzz/h, for the isotope's tabulated quadrupole moment Q (Stone, IAEA, INDC(NDS)-0833, 2021)."], "caution": "Some of these results are doubtful; see the notes after them.", "structure": {"cell": {"a": 3.957, "c": 14.941}, "sites": [["Ba", "4e", 0, 0, 0.377], ["Cu", "2a", 0, 0, 0]], "relaxed_in": "r²SCAN+rVV10", "starting_structure": "a calculated one from the Alexandria database"}, "values": {"sites": {"Ba": {"Vzz_1e21_V_per_m2": -1.11, "asymmetry": 0.0, "isotope": "137Ba", "quadrupole_coupling_size_MHz": 6.32, "highest_NQR_line_MHz": 3.16}, "Cu": {"Vzz_1e21_V_per_m2": 0.99, "asymmetry": 0.0, "Vzz_axis": "along c", "isotope": "63Cu", "quadrupole_coupling_size_MHz": 5.25, "highest_NQR_line_MHz": 2.62}}}, "ground_state": {"method": "r²SCAN+rVV10", "program": "dft", "energy_above_hull_meV_per_atom": 54, "magnetic_order": "none"}, "notes_on_the_results": {"notes": ["By Löwdin's projections, Cu's d orbitals hold 9.77 electrons, and dxy + dx²−y² − (dxz + dyz)/2 − dz² is 0.00, with z along the axis of Vzz. These counts move charge from anions to cations, so they compare only between sites with like neighbours, and to about 0.03 electron. A positive imbalance makes Vzz more positive, but uneven p orbitals, which aren't counted, often outweigh it.", "At Ba, a coarser mesh of k-points may change the gradient by up to a quarter, or by 0.04 × 10²¹ V/m² where it is small.", "The remaining notes are on the crystal's structure and ground state.", "Another structure of this formula, one built by analogy with a form of Ca₂Cu, in space group Pnma, lies 38 meV per atom below the crystal."]}, "run_times": {"this_property": ["r²SCAN+rVV10 single point with electric field gradients (3 atoms, 9,000 k-points): 24 s on 16 vCPUs (Intel Xeon).", "r²SCAN+rVV10 single point with electric field gradients (3 atoms, 3,456 k-points): 51 s on 4 vCPUs (Intel Xeon).", "r²SCAN+rVV10 single point (3 atoms, 1,728 k-points): 24 s on 4 vCPUs (Intel Xeon).", "Together these used 11 vCPU-minutes."]}}